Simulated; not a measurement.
{"formula": "BaBPO5", "space_group": "P3_221", "property": "effective masses", "method": {"name": "r²SCAN without spin–orbit coupling or phonons, as the bare bands' conductivity masses, averaged over each edge's carriers at 300 K", "program": "The DFT code and BoltzTraP2 26.3.1", "known_error": "In our tests against HSE06 with spin–orbit coupling, r²SCAN's mean masses were 8% off for the electrons of 12 semiconductors and 13% off for the holes of nine, which were mostly too light."}, "notes": ["A carrier's mass is the harmonic mean over directions.", "The distance to the next band is the least at one k-point, among the states within 0.1 eV of the edge.", "The remaining notes are on the crystal's structure and ground state.", "The gap in r²SCAN is typically 20 to 30% too narrow, by our tests."], "values": {"electron_mass_mₑ": 0.5, "electron_masses_by_direction_mₑ": {"in the ab plane": 0.49, "along c": 0.52}, "electron_density_of_states_mass_mₑ": 0.49, "effective_density_of_conduction_states_at_300_K_per_cm3": 8.7e+18, "conduction_bottom_at": "Γ", "distance_to_the_next_conduction_band_eV": 0.7, "hole_mass_mₑ": 2.2, "hole_masses_by_direction_mₑ": {"in the ab plane": 5.4, "along c": 0.98}, "hole_density_of_states_mass_mₑ": 2.4, "effective_density_of_valence_states_at_300_K_per_cm3": 9.6e+19, "valence_top_at": "Γ", "distance_to_the_next_valence_band_eV": 0.36}, "structure": {"cell": {"a": 7.136, "c": 6.996}, "sites": [["Ba", "3a", 0.3939, 0, "2/3"], ["B", "3a", 0.9068, 0, "2/3"], ["P", "3b", 0.389, 0, "1/6"], ["O", "3b", 0.9596, 0, "1/6"], ["O", "6c", 0.1391, 0.3217, 0.9632], ["O", "6c", 0.1432, 0.5702, 0.7006]], "relaxed_in": "r²SCAN", "starting_structure": "a measured one from the Crystallography Open Database"}, "ground_state": {"method": "r²SCAN", "program": "dft", "energy_above_hull_meV_per_atom": 0, "magnetic_order": "none"}, "run_times": {"this_property": ["r²SCAN single point with band energies, 5 runs (24 atoms, 48 k-points): from 7 s (bands at 27 k-points) to 94 s (bands at 320 k-points) on 16 vCPUs, summing to 5.1 min.", "BoltzTraP2, band interpolation and Boltzmann transport (24 atoms, 4 bands, 325 irreducible k-points): 4 s on 4 vCPUs (Intel Xeon).", "Together these used 81 vCPU-minutes."]}}